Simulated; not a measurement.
{"material": "amorphous SiO₂/largely crystalline HfO₂ with an oxide layer of 75% Sc and 25% Be", "family": "dipole layers between amorphous silica and largely crystalline hafnia", "design": {"dopant": "Be", "codopant": "Sc", "share": 75}, "added_cations_1e14_per_cm2": {"Be": 1.81, "Sc": 5.44}, "method": "Learned potentials made this structure. NEP89 quenched the two films, and PET-MAD relaxed them, and then, with every mass set to 25 u, melted the middle of the stack at 5000 K, held it at 3200 K for 4.5 ps, cooled it to 1400 K in 9 ps and then to 100 K, and relaxed it. r²SCAN at 500 eV (PAW, Γ point, dipole correction) then relaxed it for up to 12 steps, towards 0.12 eV/Å. Atoms tagged 0 stayed where the potentials put them, and those tagged 2 moved as one body. The undoped stacks' and crystalline oxides' values were calculated beforehand in the DFT code, with the same PAW files. A threshold shift is the vacuum step of a blank, which is the same stack with a layer of HfO₂, less this stack's.", "check_against_measurements": "This method missed its check: for six elements, differences between mean shifts were 0.32 V off, where 0.25 was allowed and predicting no change gives 0.44. That supports a large change's direction, and not its size. The other quantities are unchecked. No measured shift was compared for Be. Measured with Sc alone, in other stacks: −0.05 V for a whole film of its oxide, with fixed charge taken out (Adachi et al., ECS Transactions 11(4), 157, 2007).", "limits": "There is no silicon channel, gate metal or fixed charge, and the layer was put at the interface by hand. The potentials have no explicit long-range electrostatics. PET-MAD's energies favour large dipoles more than r²SCAN's do, so it probably exaggerates differences between layers. The slab's free faces can set its gap. The melt's height is fixed by an assumed volume for each oxide, which the added thickness mostly repeats.", "note": "This is one small glass. Its step scatters from glass to glass by 0.6 to 1.2 V, depending on the layer, so only the mean of many is a prediction. A state's shares are as the DFT code divides it among the atoms, and another division would give other shares.", "zero_of_the_shifts": "The blank only adds HfO₂ to HfO₂, which should shift nothing, yet its vacuum step lies 0.26 ± 0.05 V from that of the stack with no layer, for an unknown cause. So the zero of these shifts is unsure by about that much, and those from the blank were mostly more negative than the measured ones. This layer's mean shift is negative from the blank and positive from the stack with no layer, so the calculation doesn't show which way it moves a threshold.", "threshold_shift_of_all_cells_V": {"mean": -0.103, "standard_error": 0.061, "cells": 128, "mean_from_the_stack_with_no_layer": 0.162}, "r2SCAN": {"vacuum_step_hafnia_less_silica_eV": -1.504, "slab_gap_eV": 4.217, "highest_filled_state_shares": {"O": 0.94, "Si": 0.0, "Hf": 0.03, "Sc": 0.01, "Be": 0.01}, "lowest_empty_state_shares": {"O": 0.4, "Si": 0.0, "Hf": 0.6, "Sc": 0.0, "Be": 0.0}, "threshold_shift_V": 0.528, "largest_force_left_eV_per_angstrom": 0.065, "dopants": {"Be": {"effective_coordination_number": 3.32, "oxygen_bond_angstrom": 1.565, "share_of_its_oxygens_on_Si": 0.43, "share_of_its_oxygens_on_Hf": 0.86}, "Sc": {"effective_coordination_number": 5.03, "oxygen_bond_angstrom": 2.066, "share_of_its_oxygens_on_Si": 0.26, "share_of_its_oxygens_on_Hf": 0.78}}, "Si_O_Si_bridges": 43, "oxygens_on_one_Si": 10, "O_O_bonds": 0}, "structure_from_the_learned_potentials": {"cell_angstrom": [10.5, 10.5, 28.0], "elements": "O O O O O O Si O Si Si Si O O O O O Si Si Si O O O O O O Si Si Si O O O Si O O O O Si O O O O Si O O O O Si Si O O Si Si O O Si O O O O O Si Si Si Si O O O Si O O O Si O O Hf O O Hf O Hf O O O Hf O Hf O O O O Hf O Hf Hf Hf Hf O O O O O O Hf O O O Hf O Hf O O O O Hf O O Hf Hf O O O Hf O O Hf O Hf O O O Hf Hf O O O Hf Hf O O O O Hf O O O Sc Sc Sc O O O O O O O Be Be O Sc O Sc Sc O", "tags": "1011100110110100010100100110001000010111100100001000111100111110010101012111221222212211122121112112112221111211222212122112211221112212211122211111111111111111111", "positions_angstrom": [[8.229, 2.44, 10.087], [5.072, 6.774, 6.474], [5.375, 6.276, 10.049], [7.869, 4.359, 11.714], [0.908, 6.973, 9.632], [7.881, 7.636, 6.137], [1.552, 8.604, 6.48], [6.785, 8.335, 10.868], [4.013, 5.46, 9.841], [4.148, 9.952, 6.312], [8.071, 9.321, 10.904], [3.001, 6.151, 10.899], [2.979, 3.093, 6.382], [3.765, 2.188, 12.507], [3.766, 5.393, 8.204], [9.77, 1.144, 8.569], [4.413, 2.364, 6.613], [3.882, 8.939, 13.962], [8.202, 1.289, 8.973], [4.148, 3.934, 10.385], [1.189, 4.68, 7.964], [5.832, 3.13, 6.305], [1.656, 0.806, 12.479], [2.469, 7.542, 7.344], [9.342, 5.638, 5.416], [2.483, 6.916, 12.239], [3.181, 0.692, 11.987], [9.357, 4.074, 5.863], [6.7, 7.83, 8.329], [0.802, 9.751, 7.343], [9.424, 8.472, 10.624], [0.252, 5.694, 8.824], [4.373, 0.968, 5.765], [9.897, 6.681, 7.824], [2.63, 5.498, 5.881], [7.952, 6.207, 9.962], [3.447, 0.871, 8.766], [8.078, 2.059, 12.911], [0.901, 9.767, 9.848], [6.047, 2.419, 11.341], [9.468, 6.246, 12.287], [7.42, 2.819, 6.585], [1.883, 1.278, 8.583], [4.995, 4.247, 12.958], [0.444, 3.66, 5.775], [4.423, 2.023, 8.202], [1.805, 4.212, 6.507], [0.62, 0.262, 8.583], [7.007, 7.937, 16.807], [3.784, 10.035, 7.905], [9.432, 7.019, 6.284], [6.34, 7.835, 6.751], [4.059, 10.079, 12.784], [10.023, 4.839, 9.998], [6.683, 7.152, 9.787], [2.144, 3.582, 14.568], [8.34, 2.939, 5.177], [7.462, 1.465, 7.518], [1.736, 5.863, 13.213], [3.599, 0.655, 10.393], [4.727, 3.246, 11.72], [8.892, 5.44, 11.025], [1.05, 4.651, 14.015], [3.541, 6.37, 6.93], [8.438, 3.956, 7.261], [7.765, 10.424, 9.726], [2.795, 9.296, 5.607], [7.602, 2.796, 11.522], [5.598, 9.187, 6.187], [1.452, 8.107, 11.812], [0.24, 7.899, 5.74], [0.532, 8.312, 10.471], [7.795, 3.183, 20.805], [9.867, 1.679, 15.235], [10.188, 8.609, 16.989], [8.93, 10.166, 17.114], [7.794, 10.184, 20.806], [3.956, 1.429, 21.302], [3.352, 1.268, 15.455], [1.291, 6.678, 22.397], [7.838, 1.431, 22.762], [10.323, 6.68, 21.003], [10.322, 3.18, 21.005], [10.159, 1.41, 17.317], [2.585, 4.929, 22.773], [1.291, 3.178, 22.398], [4.165, 6.729, 17.405], [5.844, 2.865, 18.11], [3.622, 1.402, 19.019], [7.838, 4.93, 22.76], [6.545, 3.178, 22.392], [3.71, 8.548, 19.214], [9.208, 4.929, 21.29], [2.251, 3.138, 18.658], [4.893, 4.743, 17.512], [7.679, 10.062, 18.738], [0.145, 1.429, 22.818], [1.06, 1.318, 18.905], [9.078, 8.529, 19.071], [5.399, 1.428, 22.823], [4.925, 4.875, 15.506], [5.2, 8.85, 14.985], [1.291, 10.178, 22.398], [0.144, 4.93, 22.819], [2.545, 6.682, 20.816], [3.694, 4.815, 19.194], [10.188, 4.799, 17.308], [0.796, 3.079, 17.183], [4.716, 1.434, 17.107], [10.321, 10.178, 21.006], [6.429, 8.359, 19.117], [8.715, 1.411, 19.037], [5.069, 10.178, 21.01], [6.545, 6.677, 22.391], [2.586, 1.432, 22.774], [5.398, 8.427, 22.823], [5.069, 8.532, 17.553], [9.208, 1.429, 21.29], [6.103, 10.497, 17.591], [2.543, 3.183, 20.815], [7.796, 6.682, 20.805], [7.821, 6.84, 18.622], [6.662, 5.284, 18.246], [2.586, 8.431, 22.772], [3.958, 8.428, 21.3], [3.61, 10.015, 17.164], [7.901, 2.527, 15.073], [5.398, 4.928, 22.823], [7.837, 8.43, 22.76], [7.812, 4.517, 14.601], [2.251, 10.121, 18.682], [7.328, 8.837, 15.03], [0.144, 8.427, 22.82], [5.069, 3.178, 21.01], [0.156, 5.308, 15.258], [6.545, 10.177, 22.392], [9.209, 8.428, 21.29], [9.407, 6.693, 17.265], [9.041, 4.915, 19.109], [1.287, 8.274, 18.251], [5.07, 6.678, 21.008], [3.956, 4.928, 21.302], [2.543, 10.185, 20.816], [1.296, 5.148, 18.414], [8.15, 9.892, 12.383], [6.111, 5.464, 14.084], [4.07, 3.067, 14.685], [7.611, 3.353, 18.742], [9.364, 8.221, 15.135], [2.573, 9.214, 14.835], [3.525, 3.239, 17.086], [0.122, 3.626, 13.179], [1.044, 10.361, 16.775], [7.211, 7.141, 13.959], [7.554, 0.333, 14.705], [2.62, 10.361, 15.848], [7.92, 0.541, 13.248], [3.738, 7.516, 13.109], [0.902, 1.965, 13.906], [8.681, 3.155, 16.973], [9.079, 6.346, 14.178], [2.582, 6.718, 18.755], [5.907, 2.291, 15.51]]}, "structure_after_r2SCAN": {"cell_angstrom": [10.5, 10.5, 28.0], "elements": "O O O O O O Si O Si Si Si O O O O O Si Si Si O O O O O O Si Si Si O O O Si O O O O Si O O O O Si O O O O Si Si O O Si Si O O Si O O O O O Si Si Si Si O O O Si O O O Si O O Hf O O Hf O Hf O O O Hf O Hf O O O O Hf O Hf Hf Hf Hf O O O O O O Hf O O O Hf O Hf O O O O Hf O O Hf Hf O O O Hf O O Hf O Hf O O O Hf Hf O O O Hf Hf O O O O Hf O O O Sc Sc Sc O O O O O O O Be Be O Sc O Sc Sc O", "tags": "1011100110110100010100100110001000010111100100001000111100111110010101012111221222212211122121112112112221111211222212122112211221112212211122211111111111111111111", "positions_angstrom": [[8.206, 2.537, 9.963], [5.072, 6.774, 6.474], [5.608, 5.988, 9.962], [7.784, 4.513, 11.55], [0.77, 6.983, 9.74], [7.881, 7.636, 6.137], [1.552, 8.604, 6.48], [6.712, 8.295, 10.832], [4.065, 5.526, 9.794], [4.148, 9.952, 6.312], [7.94, 9.345, 10.988], [3.225, 6.557, 10.698], [2.979, 3.093, 6.382], [3.773, 2.219, 12.41], [3.766, 5.393, 8.204], [9.77, 1.144, 8.569], [4.413, 2.364, 6.613], [3.859, 9.011, 13.878], [8.202, 1.289, 8.973], [3.804, 4.033, 10.367], [1.189, 4.68, 7.964], [5.832, 3.13, 6.305], [1.655, 0.811, 12.341], [2.469, 7.542, 7.344], [9.342, 5.638, 5.416], [2.563, 7.034, 12.104], [3.191, 0.72, 11.926], [9.357, 4.074, 5.863], [6.7, 7.83, 8.329], [0.802, 9.751, 7.343], [9.395, 8.642, 10.91], [0.252, 5.694, 8.824], [4.373, 0.968, 5.765], [9.897, 6.681, 7.824], [2.63, 5.498, 5.881], [8.17, 6.393, 9.918], [3.447, 0.871, 8.766], [7.866, 2.208, 12.693], [0.841, 9.762, 9.834], [5.928, 2.649, 11.002], [9.57, 6.245, 12.25], [7.42, 2.819, 6.585], [1.883, 1.278, 8.583], [4.913, 4.369, 12.754], [0.444, 3.66, 5.775], [4.423, 2.023, 8.202], [1.805, 4.212, 6.507], [0.62, 0.262, 8.583], [7.071, 8.242, 16.525], [3.784, 10.035, 7.905], [9.432, 7.019, 6.284], [6.34, 7.835, 6.751], [4.095, 10.112, 12.691], [10.044, 4.773, 9.959], [6.756, 7.098, 9.754], [1.983, 3.663, 14.28], [8.34, 2.939, 5.177], [7.462, 1.465, 7.518], [1.831, 5.807, 12.834], [3.642, 0.638, 10.357], [4.597, 3.334, 11.571], [8.974, 5.473, 10.98], [0.937, 4.736, 13.636], [3.541, 6.37, 6.93], [8.438, 3.956, 7.261], [7.744, 10.48, 9.818], [2.795, 9.296, 5.607], [7.472, 2.971, 11.31], [5.598, 9.187, 6.187], [1.495, 8.224, 11.818], [0.24, 7.899, 5.74], [0.465, 8.365, 10.555], [7.754, 3.429, 20.45], [9.767, 1.893, 14.943], [10.16, 8.85, 16.663], [8.918, 10.406, 16.797], [7.754, 10.43, 20.45], [3.915, 1.675, 20.947], [3.298, 1.449, 15.174], [1.25, 6.924, 22.042], [7.798, 1.677, 22.407], [10.282, 6.926, 20.648], [10.281, 3.426, 20.65], [10.112, 1.646, 17.014], [2.545, 5.175, 22.418], [1.25, 3.424, 22.042], [4.161, 6.97, 17.095], [5.774, 3.115, 17.843], [3.576, 1.658, 18.69], [7.797, 5.176, 22.405], [6.505, 3.424, 22.036], [3.669, 8.786, 18.876], [9.168, 5.175, 20.934], [2.213, 3.384, 18.314], [4.862, 4.981, 17.18], [7.645, 10.274, 18.385], [0.104, 1.675, 22.463], [1.022, 1.556, 18.586], [9.071, 8.739, 18.708], [5.358, 1.674, 22.468], [4.787, 5.169, 15.194], [5.162, 8.986, 14.902], [1.251, 10.424, 22.043], [0.103, 5.176, 22.464], [2.504, 6.928, 20.461], [3.659, 5.059, 18.845], [10.163, 5.021, 16.983], [0.753, 3.307, 16.868], [4.67, 1.661, 16.817], [10.28, 10.424, 20.651], [6.406, 8.577, 18.795], [8.672, 1.65, 18.7], [5.028, 10.424, 20.655], [6.504, 6.923, 22.036], [2.545, 1.678, 22.419], [5.357, 8.673, 22.468], [5.053, 8.77, 17.214], [9.168, 1.675, 20.935], [6.056, 10.753, 17.311], [2.503, 3.429, 20.459], [7.755, 6.928, 20.449], [7.798, 7.076, 18.249], [6.669, 5.518, 17.806], [2.545, 8.677, 22.416], [3.917, 8.674, 20.945], [3.576, 10.25, 16.875], [7.798, 2.793, 14.837], [5.357, 5.174, 22.467], [7.797, 8.676, 22.404], [7.674, 4.778, 14.371], [2.209, 10.352, 18.358], [7.332, 9.102, 14.694], [0.103, 8.673, 22.464], [5.028, 3.424, 20.655], [0.098, 5.436, 14.891], [6.505, 10.423, 22.037], [9.168, 8.674, 20.934], [9.374, 6.902, 16.828], [9.016, 5.171, 18.762], [1.256, 8.506, 17.908], [5.029, 6.924, 20.653], [3.915, 5.174, 20.946], [2.503, 10.431, 20.46], [1.268, 5.394, 18.065], [7.741, 9.925, 12.479], [5.974, 5.732, 13.778], [3.942, 3.314, 14.481], [7.558, 3.601, 18.407], [9.325, 8.506, 14.802], [2.523, 9.307, 14.684], [3.474, 3.481, 16.73], [0.042, 3.681, 12.802], [1.013, 10.613, 16.444], [7.141, 7.354, 13.704], [7.382, 0.641, 14.601], [2.572, 10.564, 15.584], [7.628, 0.757, 13.123], [3.778, 7.546, 13.09], [0.811, 2.056, 13.645], [8.644, 3.398, 16.667], [8.972, 6.533, 14.078], [2.562, 6.965, 18.403], [5.811, 2.612, 15.27]]}, "run_times": ["melt and quench of 2 cells with the learned potential PET-MAD, 64 runs (163 atoms): 2,626 to 5,977 s each on 4 vCPUs (AMD EPYC, Intel Xeon).", "r²SCAN relaxation, 128 runs (163 atoms): 97 to 1,027 s each on 16 vCPUs (AMD EPYC, Intel Xeon).", "HSE06 single point, 4 runs (163 atoms): 608 to 987 s each on 16 vCPUs (AMD EPYC, Intel Xeon)."]}